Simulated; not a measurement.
{"formula": "RuP2", "space_group": "Pnnm", "property": "band gap under pressure", "method": {"name": "r²SCAN, from cells of slightly less and more volume with the shape and atoms relaxed, at 0 K", "program": "dft", "known_error": "In our tests of r²SCAN on nine mostly stiff crystals without moments, the gap's dE/d ln V was on average 1.0 eV from the measured one and its dE/dP 7 meV per GPa, though a soft crystal's error per GPa can be many times that."}, "caution": "Some of these results are doubtful; see the notes after them.", "values": {"gap_slope_with_pressure_meV_per_GPa": -0.3, "gap_slope_with_log_volume_eV": 0.07, "least_direct_gap_slope_with_log_volume_eV": -1.42, "hydrostatic_bulk_modulus_GPa": 197}, "structure": {"cell": {"a": 5.116, "b": 5.902, "c": 2.896}, "sites": [["Ru", "2a", 0, 0, 0], ["P", "4g", 0.1628, 0.3736, 0]], "relaxed_in": "r²SCAN", "starting_structure": "a measured one from the Crystallography Open Database"}, "ground_state": {"method": "r²SCAN", "program": "dft", "energy_above_hull_meV_per_atom": 0, "band_gap_eV": 0.62, "magnetic_order": "none"}, "notes_on_the_results": {"notes": ["With 2% less and more volume (steps of 0.02 in ln V), and the shape and atoms relaxed, the pressure changes by +4.12 and −3.76 GPa, which is a bulk modulus of 197 GPa. Each 1% of volume changes a by 0.24%, b by 0.29% and c by 0.47%.", "The r²SCAN gap changes by −3 meV when squeezed and by 0 meV when stretched, so dE/d ln V is 0.07 eV and dE/dP is −0.3 meV per GPa. The two sides differ, so that slope is rough.", "The least direct gap changes by +28 meV when squeezed and by −29 meV when stretched, so its dE/d ln V is −1.42 eV and its dE/dP is 7.2 meV per GPa.", "A slope of under 1 eV in the volume is within the method's error, so even its sign is unsure.", "The remaining notes are on the crystal's structure and ground state.", "At its size, the gap in r²SCAN is typically 20 to 40% too narrow, by our tests, and can be under half the real one."]}, "run_times": {"this_property": ["r²SCAN relaxation in a fixed cell, 6 runs (6 atoms, 450 k-points): from 8 s (1 step) to 14 s (3 steps) on 4 vCPUs (AMD EPYC), summing to 67 s.", "r²SCAN single point with band energies, 3 runs (6 atoms, 270 k-points): from 4 s (bands at 78 k-points) to 4 s (bands at 66 k-points) on 4 vCPUs (AMD EPYC), summing to 12 s.", "Together these used 5.3 vCPU-minutes."]}}